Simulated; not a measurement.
{"formula": "Zn3In2Te6", "space_group": "R3", "property": "refractive index and optical absorption", "method": {"name": "r²SCAN with spin–orbit coupling, by independent particles, with the shift that would give HSE06's gap without the coupling, and without excitons, local fields or phonons", "program": "dft", "known_error": "In our tests it missed 15 measured gaps of compounds of Tl, Pb or Bi by 0.4 eV on average, mostly too low, and eight refractive indices were 4% too high."}, "notes": ["Each transition is smeared by 0.1 eV, which limits how well an onset is placed.", "The onsets share the error of HSE06's gap. In our tests on 150 semiconductors to which it gave 1 to 4 eV, HSE06 missed the measured gap by 0.3 eV on average, and was up to about 1 eV too narrow in ionic ones.", "The remaining notes are on the crystal's structure and ground state.", "The gap in r²SCAN+rVV10 is typically 20 to 30% too narrow, by our tests.", "With spin–orbit coupling a gap in r²SCAN+rVV10 is usually too narrow, so it needn't be nearer the real one than the gap without."], "caution": "Some of these results are doubtful; see the notes after them.", "values": {"refractive_index_at_long_wavelengths": 2.88, "electronic_permittivity": 8.3, "refractive_index_at_589_nm": 3.32, "refractive_index_at_589_nm_by_polarisation": {"across c": 3.34, "along c": 3.27}, "birefringence_at_long_wavelengths": 0.018, "birefringence_at_589_nm": 0.075, "abbe_number": null, "onset_of_direct_absorption_at_1_per_μm_eV": 1.43, "onset_above_band_gap_eV": 0.14, "onset_of_direct_absorption_at_10_per_μm_eV": 2.52, "direct_absorption_at_589_nm_per_μm": 3.9, "efficiency_of_an_ideal_solar_cell_0.5_μm_thick_by_direct_absorption_percent": 28.1}, "structure": {"cell": {"a": 7.488, "c": 21.419}, "sites": [["Zn", "9b", 0.0026, 0.3141, 0], ["In", "3a", 0, 0, 0.1635], ["In", "3a", 0, 0, 0.4965], ["Te", "3a", 0, 0, 0.2959], ["Te", "3a", 0, 0, 0.6279], ["Te", "3a", 0, 0, 0.949], ["Te", "9b", 0.0006, 0.296, 0.7892]], "relaxed_in": "r²SCAN+rVV10", "starting_structure": "a calculated one, made by putting other elements into a structure from the Materials Project or the Crystallography Open Database and relaxing it with the learned potential PET-OMat"}, "ground_state": {"method": "r²SCAN+rVV10", "program": "dft", "energy_above_hull_meV_per_atom": 19, "magnetic_order": "none"}, "notes_on_the_results": {"notes": ["Every transition is moved up by 0.33 eV, which without the coupling would make the least direct gap 1.56 eV, as in HSE06. The coupling narrows r²SCAN's least direct gap by 0.27 eV, to 0.97 eV, which the shift makes 1.29 eV. It narrows r²SCAN's band gap by 0.27 eV, and the same change turns the 1.56 eV in HSE06 into 1.29 eV.", "The polarisations' onsets lie close together: their spread, from where one reaches 1 per μm to where all do, is 0.03 eV.", "Up to 8 eV, the mean ε₂, smoothed, has a peak of 13 at 4.3 eV.", "Light of 589 nm lies above the direct gap, so the index there is the real part of a complex one, which we haven't tested and which can change fast with the wavelength. The mean index rises by 0.2731 from 656 to 486 nm, for an Abbe number of 8.5, which doesn't count, since the crystal absorbs at or near those wavelengths.", "Sunlight (AM1.5G) offers 36.0 mA/cm² above the band gap of 1.29 eV, of which a film 500 nm thick on a mirror, with no reflection at its front, absorbs 30.8. With only the radiative loss of a perfect absorber with that gap, a film's efficiency would be 28.1%.", "Without the coupling, by the same functional and shift, absorption would reach 1 per μm at 1.65 eV, which is 0.09 eV above its band gap of 1.56 eV; at 589 nm the absorption would be 2.9 per μm and the index 3.23; a film's efficiency would be 27.6%."]}, "run_times": {"this_property": ["r²SCAN single point, 2 runs (11 atoms): 9 s (3×3×3 k-mesh) and 26 s (5×5×5 k-mesh) on 4 vCPUs (AMD EPYC).", "r²SCAN single point with band energies, 2 runs (11 atoms, 3×3×3 k-mesh): 11 s (bands at 3 k-points) and 29 s (bands at 50 k-points) on 4 vCPUs (AMD EPYC).", "HSE06 single point with band energies (11 atoms, 4×4×4 k-mesh, bands at 1 k-point): 59 s on 16 vCPUs (AMD EPYC).", "r²SCAN+SOC single point with band energies (11 atoms, 3×3×3 k-mesh, with a search for the band edges over many further k-points): 15 s on 16 vCPUs (AMD EPYC).", "r²SCAN+SOC single point with independent-particle optics (11 atoms, 196 k-points, 1,568-point k-mesh for the optics, 122 empty bands): 28 min on 32 vCPUs (AMD EPYC).", "r²SCAN single point with independent-particle optics (11 atoms, 196 k-points, 1,568-point k-mesh for the optics, 61 empty bands): 4.8 min on 16 vCPUs (AMD EPYC).", "r²SCAN single point with independent-particle optics (11 atoms, 4×4×4 k-mesh, 61 empty bands): 23 min on 4 vCPUs (AMD EPYC).", "Together these used 18 vCPU-hours."]}}